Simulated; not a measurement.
{"formula": "MgO", "space_group": "Fm-3m", "property": "the optical frequencies, with the atoms that move in each", "method": {"name": "lattice dynamics at Γ, starting from the crystal as relaxed in PBEsol", "program": "our DFT code", "run_in": "PBEsol", "as_run": ["Our DFT code calculated the vibrations at Γ by perturbation theory in PBEsol, for the relaxed crystal."], "in_general": "The harmonic frequencies at the zone centre of the primitive cell are calculated in the ground state's own method and magnetic order, for a metal or an insulator. They leave out the longitudinal shift, anharmonicity and the rest of the zone, so they can't show that a crystal is stable. Against 15 or more crystals' measurements, r²SCAN's and HSE06's highest frequency was typically 2 or 3% off, more if soft. Our DFT code gives the force constants, or VASP the forces on displaced atoms, from which our own scripts take them. The scripts impose the crystal's symmetry and the acoustic sum rule, and find the modes."}, "notes": ["Our DFT code calculated the vibrations at Γ by perturbation theory in PBEsol, for the relaxed crystal."], "values": {"lowest_optical_vibration_at_Γ_in_cm⁻¹": 387, "highest_vibration_at_Γ_without_the_longitudinal_shift_in_cm⁻¹": 387}, "structure": {"cell": {"a": 4.214}, "sites": [["Mg", "4a", 0, 0, 0], ["O", "4b", 0.5, 0.5, 0.5]], "relaxed_in": "PBEsol", "starting_structure": "a measured one from the Crystallography Open Database"}, "notes_on_the_results": {"notes": ["Optical vibrations at Γ in cm⁻¹: 387 (×3). Its kinetic energy is 60% O and 40% Mg. In a polar crystal these are the transverse frequencies.", "Each element's frequency in cm⁻¹, if one of its atoms moved in every primitive cell, all in step, with the other atoms held, as a root mean square over sites and directions: Mg 244 and O 301. That leaves out the forces between an atom and its own copies, the nearest 3.0 Å away, so an atom that moved alone could be far faster. The root mean square of all the frequencies at Γ, with the three acoustic ones as zero, is 274 cm⁻¹."]}, "run_times": {"this_calculation": ["Our DFT code, PBEsol DFPT Γ-point phonons with their ground state (2 atoms, 8×8×8 k-mesh): 1 s on 4 vCPUs (Intel Xeon)."]}}